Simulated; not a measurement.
{"formula": "NbSeO5", "space_group": "P1", "property": "Pockels effect", "method": {"name": "r²SCAN perturbation theory for χ⁽²⁾, the Raman tensors and the Born charges, and r²SCAN+rVV10 finite displacements for the vibrations at Γ, in a clamped cell at 0 K and at low optical frequency", "program": "The DFT code, with our own scripts for combining those by Veithen, Gonze and Ghosez's formula", "known_error": "In our tests on ten bulk crystals with gaps over 1.5 eV in r²SCAN, a main entry was typically 16% from the measured one and 0.6 to 1.3 times it, but three or four times off against films of AlN and GaN, and other entries were rougher."}, "notes": ["r is in Voigt's notation, with x along a and y in the plane of a and b. Symmetry gives the entries that aren't listed, and all change sign in the inverted crystal.", "Each largest value is over all polarisations of the light and directions of the field. The field's sense, which isn't given, is the one that makes r positive, and its parts' signs follow that.", "A field E changes the refractive index n by −n³rE/2.", "The electrons' and the ions' parts are given for the six largest entries only.", "The remaining notes are on the crystal's structure and ground state.", "In a wide-gap oxide of Ti, V, Nb, Ta, Mo or W, the gap in r²SCAN+rVV10 is typically 0 to 15% below the measured edge of absorption, by our tests."], "structure": {"cell": {"a": 5.156, "b": 5.6, "c": 7.374, "alpha": 72.08, "beta": 69.9, "gamma": 84.29}, "sites": [["Nb", "1a", 0, 0, 0], ["Nb", "1a", 0.05, 0.9428, 0.5009], ["Se", "1a", 0.4379, 0.5808, 0.204], ["Se", "1a", 0.6074, 0.3734, 0.7203], ["O", "1a", -0.0115, 0.8737, 0.7832], ["O", "1a", 0.2018, 0.6299, 0.4163], ["O", "1a", 0.3163, 0.7763, 0.018], ["O", "1a", 0.2765, 0.2961, 0.8083], ["O", "1a", 0.3558, 0.1004, 0.4144], ["O", "1a", 0.6402, 0.674, 0.6306], ["O", "1a", 0.7037, 0.7552, 0.1838], ["O", "1a", 0.721, 0.2718, 0.9185], ["O", "1a", 0.7626, 0.239, 0.5423], ["O", "1a", 0.9804, 0.0767, 0.23]], "relaxed_in": "r²SCAN+rVV10", "starting_structure": "a calculated one from the Alexandria database"}, "values": {"largest_r_pm_per_V": 33.7, "largest_n3r_pm_per_V": 361, "largest_n3r_over_the_permittivity_along_the_field_pm_per_V": 12.4, "of_the_largest_r": {"light_polarised": "at θ = 42° from z and φ = 41° from x", "field": "at θ = 34° from z and φ = 47° from x", "electrons_part_pm_per_V": 2.59, "ions_part_pm_per_V": 31.2, "clamped_permittivity_along_the_field": 40.2, "vibrations_that_give_most": [{"frequency_cm-1": 85, "part_pm_per_V": 8.72, "kinetic_energy": "57% on Nb, 23% on Se and 21% on O"}, {"frequency_cm-1": 189, "part_pm_per_V": 7.08, "kinetic_energy": "49% on O, 40% on Nb and 10% on Se"}, {"frequency_cm-1": 533, "part_pm_per_V": 3.76, "kinetic_energy": "92% on O"}]}, "of_the_largest_n3r_over_the_permittivity": {"light_polarised": "at θ = 40° from z and φ = 42° from x", "field": "at θ = 84° from z and φ = 88° from x", "refractive_index": 2.202, "r_pm_per_V": 17.1, "electrons_part_pm_per_V": 1.53, "ions_part_pm_per_V": 15.5, "clamped_permittivity_along_the_field": 14.7, "vibrations_that_give_most": [{"frequency_cm-1": 85, "part_pm_per_V": 6.2, "kinetic_energy": "57% on Nb, 23% on Se and 21% on O"}, {"frequency_cm-1": 189, "part_pm_per_V": 2.32, "kinetic_energy": "49% on O, 40% on Nb and 10% on Se"}]}, "r_pm_per_V": {"r33": 14.0, "r53": 12.2, "r43": 9.56, "r22": 9.38, "r32": 8.41, "r31": 8.02, "r13": 7.54, "r23": 6.96, "r51": 4.81, "r52": 4.52, "r12": 4.44, "r11": 3.92, "r21": 3.79, "r63": 3.25, "r61": 3.16, "r42": 3.01, "r41": 2.67, "r62": 2.51}, "electrons_parts_pm_per_V": {"r33": 0.86, "r53": 0.94, "r43": 1.12, "r22": 1.49, "r32": 0.92, "r31": 0.92}, "ions_parts_pm_per_V": {"r33": 13.1, "r53": 11.3, "r43": 8.44, "r22": 7.89, "r32": 7.49, "r31": 7.1}, "refractive_indices_for_light_polarised": {"at θ = 79° from z and φ = −77° from x": 1.871, "at θ = 65° from z and φ = −172° from x": 2.027, "at θ = 27° from z and φ = 35° from x": 2.22}}, "ground_state": {"method": "r²SCAN+rVV10", "program": "dft", "energy_above_hull_meV_per_atom": 56, "magnetic_order": "none"}, "notes_on_the_results": {"notes": ["The electrons' response keeps r²SCAN's own gap, which is about 3.3 eV on its k-mesh, though a mesh can miss the band edges. The cell is clamped, as above its acoustic resonances, so the part that a piezoelectric strain adds is left out.", "The product n³r is largest for about the same light and field as r."]}, "run_times": {"this_property": ["r²SCAN DFPT Raman tensors and χ⁽²⁾ with their ground state (14 atoms, 3×3×3 k-mesh, 48-point k-mesh for the density and further k-points of its own for the field's response): 2.1 min on 16 vCPUs (Intel Xeon).", "r²SCAN+rVV10 finite-difference Γ-point phonons with their ground state (14 atoms, 48 k-points): 3.4 min on 16 vCPUs (Intel Xeon).", "r²SCAN DFPT permittivity and Born charges with their ground state (14 atoms, 48 k-points, further k-points of its own for the field's response): 10 s on 16 vCPUs (Intel Xeon).", "Together these used 91 vCPU-minutes."]}}